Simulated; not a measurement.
{"formula": "HfAl3", "space_group": "I4/mmm", "property": "relaxed structure and ground state", "method": {"name": "BEEF-vdW", "program": "VASP 6.6.1", "in_general": "The crystal is relaxed with density functional theory in VASP, a plane-wave PAW code, using BEEF-vdW, a nonlocal van der Waals functional that was trained on molecules, solids and surfaces, with spin. DFT starts from a learned potential's guess (PET-MAD or PET-OMat) where that lies near the starting structure, and from the starting structure too where the guess goes far. A few collinear magnetic orders are tried wherever a moment survives, and the relaxation keeps the starting symmetry unless such an order lowers it. All this is at 0 K, for perfectly ordered crystals, without zero-point energy, spin–orbit coupling or a Hubbard U. VASP gives the energies, forces and stresses, and our own optimiser moves the atoms and the cell, with the stress corrected for the finite cutoff."}, "values": {"volume_Å3_per_atom": 17.13, "density_g_per_cm3": 6.29, "formation_energy_eV_per_atom": -0.398, "band_gap_eV": 0.0, "magnetic_order": "none"}, "structure": {"cell": {"a": 3.996, "c": 17.163}, "sites": [["Hf", "4e", 0, 0, 0.1196], ["Al", "4c", 0, 0.5, 0], ["Al", "4d", 0, 0.5, 0.25], ["Al", "4e", 0, 0, 0.3752]], "relaxed_in": "BEEF-vdW", "starting_structure": "a calculated one from the Materials Project", "before_relaxation": {"space_group": "I4/mmm", "cell": {"a": 3.97, "c": 17.086}, "sites": [["Hf", "4e", 0, 0, 0.1194], ["Al", "4c", 0, 0.5, 0], ["Al", "4d", 0, 0.5, 0.25], ["Al", "4e", 0, 0, 0.3751]]}}, "notes_on_the_results": {"notes": ["Relaxed HfAl₃: space group I4/mmm, 8 atoms in the primitive cell, 17.13 Å³ per atom, 6.29 g/cm³", "Neighbours: Hf has 12 Al (4 at 2.83, 4 at 2.86 and 4 at 3.00 Å) [cuboctahedron]. Al1 has 8 Al (4 at 2.83 and 4 at 2.93 Å) and 4 Hf at 2.86 Å [cuboctahedron]. Al2 has 8 Al (4 at 2.83 and 4 at 2.93 Å) and 4 Hf at 3.00 Å [cuboctahedron]. Al3 has 4 Hf at 2.83 Å and 8 Al at 2.93 Å [cuboctahedron]. The shortest Hf–Hf distance is 4.00 Å.", "Formation energy: −0.398 eV per atom, from hcp Hf (space group P6_3/mmc) and fcc Al (space group Fm-3m).", "Magnetism: no moments survive from a start with parallel spins.", "Band gap (BEEF-vdW): none, so it is a metal. The density of states at the Fermi level, averaged over about 0.1 eV, is 0.27 per eV per atom."]}, "run_times": {"this_calculation": ["The learned potential PET-MAD, first guess at the structure, which DFT may not use (8 atoms): 7 s on 4 vCPUs (AMD EPYC).", "VASP, BEEF-vdW single point, 2 runs (8 atoms): 24 s (75 k-points, spin-polarised, light settings) and 30 s (400 k-points) on 16 vCPUs (Intel Xeon).", "The learned potential PET-OMat, finite-difference Hessian to precondition DFT's relaxation, 2 runs (8 atoms): 8 to 12 s each on 4 vCPUs (AMD EPYC).", "VASP, BEEF-vdW relaxation, 2 runs (8 atoms): 59 s (144 k-points, 4 steps) and 86 s (400 k-points, 3 steps) on 16 vCPUs.", "VASP, BEEF-vdW single point with band energies (8 atoms, 400 k-points, bands at 87 k-points): 2.6 min on 16 vCPUs (AMD EPYC).", "Together these used 97 vCPU-minutes."]}}